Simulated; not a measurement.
{"material": "amorphous C₆₅B₂₈H₇ at 3.063 g/cm³", "nominal_atomic_percent": {"B": 28.0, "C": 65.0, "H": 7.0}, "how_its_cells_were_made": "Learned potentials (NEPs) cooled 6 melts of about 105 atoms (starting temperature 4000 K) at 8.8 to 140 K/ps, at the stated density. Of several coolings of each, the amorphous one of lowest energy was annealed by the learned potential PET-MAD. The amorphous ones were 6 from NEP89. VASP, in r²SCAN+rVV10 without spin, then relaxed each glass's atoms at 0 K. Springs hindered gas molecules from forming while it was hot. The density is an input. So fast a quench leaves far more dangling bonds than a real film has, and the composition may really crystallise or unmix.", "cell": "Number 6 of 6. One cell's values scatter about the glass's.", "atoms_in_the_cell": {"B": 30, "C": 69, "H": 8}, "structure": {"method": "A learned potential's quench, last relaxed in r²SCAN+rVV10 by our DFT code.", "cubic_cell_side_angstrom": 8.57, "positions_angstrom": {"B": [[2.22, 2.17, 2.46], [8.53, 0.4, 5.77], [7.8, 1.6, 6.77], [4.98, 7.12, 1.62], [7.81, 4.3, 8.08], [3.13, 1.86, 4.66], [1.42, 0.92, 6.6], [5.22, 3.77, 0.34], [7.15, 1.95, 8.28], [7.58, 7.69, 8.52], [0.04, 5.79, 7.78], [1.37, 1.5, 0.33], [6.9, 2.02, 3.66], [6.33, 0.4, 0.15], [4.27, 2.48, 6.19], [2.94, 2.73, 0.85], [3.62, 0.28, 7.77], [6.77, 0.69, 5.73], [4.82, 1.29, 8.41], [6.22, 6.37, 7.84], [6.43, 4.56, 2.27], [1.7, 6.24, 2.01], [4.63, 8.31, 6.28], [6.42, 7.97, 7.16], [4.69, 8.31, 0.36], [4.87, 7.29, 7.52], [6.23, 4.1, 7.29], [4.97, 2.09, 2.06], [6.11, 1.15, 7.18], [4.5, 6.46, 6.12]], "C": [[7.55, 5.11, 5.75], [6.4, 7.39, 2.16], [5.03, 4.59, 1.71], [1.63, 7.51, 8.4], [0.5, 5.18, 5.56], [2.96, 1.12, 3.33], [2.44, 4.12, 1.44], [7.16, 5.42, 7.14], [0.05, 4.5, 3.3], [0.08, 3.47, 2.1], [2.37, 4.27, 4.07], [4.34, 0.74, 2.74], [8.25, 2.91, 6.16], [2.6, 6.23, 8.38], [4.49, 1.2, 6.88], [7.17, 3.39, 1.64], [4.38, 2.49, 0.52], [2.44, 5.28, 7.24], [6.76, 3.36, 0.13], [2.9, 3.65, 2.84], [7.13, 4.71, 3.61], [6.59, 3.45, 4.28], [7.73, 7.31, 1.47], [4.45, 3.51, 2.71], [2.08, 0.33, 7.86], [0.17, 6.93, 3.93], [0.63, 2.16, 2.5], [1.92, 2.11, 5.67], [4.2, 5.79, 1.83], [5.09, 3.51, 4.09], [2.92, 7.66, 4.5], [0.2, 5.16, 0.65], [0.18, 0.67, 4.29], [7.01, 3.69, 5.76], [4.61, 4.71, 4.68], [8.39, 6.04, 1.62], [0.67, 8.22, 3.41], [2.81, 5.57, 1.22], [7.27, 7.14, 4.4], [0.38, 3.62, 7.3], [3.96, 8.25, 1.78], [7.38, 7.76, 5.78], [2.26, 6.78, 5.26], [5.19, 0.06, 3.86], [4.72, 2.28, 4.83], [0.31, 8.27, 1.94], [3.25, 4.84, 4.93], [1.5, 7.67, 1.3], [0.93, 4.19, 4.47], [4.28, 7.93, 4.82], [7.33, 1.25, 1.07], [5.39, 5.74, 5.1], [2.62, 8.01, 2.03], [6.79, 5.74, 4.66], [0.28, 7.32, 7.74], [0.99, 3.97, 1.01], [0.49, 5.87, 2.91], [0.17, 7.49, 6.28], [0.83, 6.6, 5.24], [6.33, 7.76, 3.43], [1.02, 4.92, 6.92], [6.59, 2.07, 2.11], [0.17, 1.94, 3.87], [3.07, 5.84, 6.01], [5.85, 1.2, 4.57], [1.17, 2.98, 8.4], [0.66, 2.8, 5.01], [2.24, 8.37, 3.41], [0.22, 1.1, 1.42]], "H": [[4.03, 5.93, 2.9], [3.89, 3.45, 6.69], [2.24, 2.85, 6.39], [2.23, 3.2, 8.05], [3.59, 6.61, 8.23], [3.03, 4.42, 7.52], [6.22, 6.05, 0.4], [5.02, 4.42, 7.64]]}}, "density": {"method": "It's an input.", "g_per_cm3": 3.06}, "pressure": {"method": "The static pressure at that density, in r²SCAN+rVV10 by our DFT code.", "known_error": "It was within 1.5 GPa of VASP's in 19 films. It depends on the quench, and isn't a prediction of a deposited film's stress.", "caution": "Some of these results are doubtful; see the notes after them.", "gpa": 33.0, "notes_on_the_results": {"caution": ["At this density the quenched network is strongly compressed, so the values below aren't those of a film that is free of stress."]}}, "thermal_conductivity": {"method": "Calculated by the harmonic theory of Allen and Feldman, in r²SCAN+rVV10 without spin, by our plane-wave PAW DFT code. That relaxed the cell's atoms again at its volume, to 0.003 eV/Å, and found its force constants by perturbation theory, at 500 eV and the k-point (¼, ¼, ¼). They were interpolated to 4×4×4 wavevectors, with the long-ranged forces of the Born charges. A mode's diffusivity sums its couplings to the others by the heat flux, and we gave that sum's delta function a Gaussian's standard deviation of 2.8 meV, which is four spacings of the lower half of the modes. The modes have Bose–Einstein statistics, and the structure is frozen at every temperature. Anharmonicity, the long free paths of sound waves, any electrons' heat and a film's interfaces are left out.", "known_error": "It failed its check, and can read far too low. For 17 films of silicon nitride, silicon and carbon at room temperature, it gave a median 0.7 of the measured value, and 0.4 to 1.0 for eight in ten. It told them apart no better than one constant does. Hydrogenated silicon came out at a third of the measured value, and a bulk diamond-like carbon at under a tenth. Three carbon films read 0.8 to 1.5 at room temperature, and 0.4 to 0.9 at 100 K.", "cautions": ["Some of these results are doubtful; see the notes after them."], "at_300_k_w_per_m_k": 2.13, "along_x_y_and_z_at_300_k_w_per_m_k": [2.21, 2.0, 2.19], "by_temperature_w_per_m_k": {"100 K": 0.462, "150 K": 0.895, "200 K": 1.35, "250 K": 1.77, "300 K": 2.13, "400 K": 2.69, "500 K": 3.07, "600 K": 3.32}, "notes_on_the_results": {"cautions": ["In this cell, halving or doubling the Gaussian changes the value at 300 K by 16%.", "In this cell, halving or doubling the Gaussian changes the value at 100 K by 50%."]}}, "dielectric_response": {"method": "Perturbation theory in r²SCAN+rVV10 by our DFT code, on a shifted 2×2×2 mesh, with the ions' part from the harmonic modes at Γ. One soft mode can dominate that part in a cell.", "known_error": "These weren't checked against measurements, and defect levels in a quenched cell's gap can inflate them. In 16 cells the electronic constant was a median 7% above that of a method in VASP, and the static one 11%. In this cell, the program warned that the k-points may be too few for this response.", "electronic_dielectric_constant": 11.9, "static_dielectric_constant": 15.1, "mean_born_charges_e": {"B": 1.0, "C": -0.42, "H": -0.18}}, "run_times": ["r²SCAN+rVV10 relaxation, perturbation theory with a field and Allen–Feldman sums in our DFT code (107 atoms): 426 s on 16 vCPUs (AMD EPYC)."]}